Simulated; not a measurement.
{"material": "amorphous Ta₇₆Zr₁₃Hf₁₁ oxide", "family": "amorphous high-κ oxides", "design": {"base": "Ta", "second": "Zr", "second_percent": 13, "third": "Hf", "third_percent": 11, "fourth": null, "fourth_percent": 0, "nitrogen": 0}, "nominal_atomic_percent": {"Hf": 3.25, "O": 70.41, "Ta": 22.49, "Zr": 3.85}, "method": "One cell of this glass, which learned potentials quenched from the melt and DFT then relaxed. One cell's values scatter about the glass's. Springs kept the hot anions from pairing. So fast a quench leaves more disorder than a real glass has, and the composition may really crystallise or unmix. VASP then calculated the cells in r²SCAN+rVV10 at one k-point, without spin. A cell counts as relaxed if no force is over 0.15 eV/Å. A learned potential proposes how the ions follow a strain or a field, and directions in which it slides are pinned. That can leave one cell's modulus a fifth too high. The moduli are Voigt's averages, an upper bound. Neighbours are counted within 1.32 times the cation's usual distance to its three nearest anions, and their means are over the cations. The mean bond length averages each kind of bond's median. The formation energy is from the elements' crystals and molecules, whose runs had their own cutoff and k-meshes, with no correction. The electrons' responses are plain r²SCAN's. The spectrum is of independent electrons on a finer mesh, with the empty bands raised by HSE06's shift. Tauc's line is fitted where α is 30,000 to 200,000 per cm, and no gap is given where it ends well below the cells' lowest transitions. The index is at 633 nm, from ε∞ in a finite field, with that spectrum's dispersion.", "check_against_measurements": {"summary": "Against measurements on dense films and bulk glasses of oxides and oxynitrides, this method's mean error, and its root-mean-square error in a change, were: density 1% low and 5% (45 cases); Young's modulus 18% low and 21% (29 cases); index 1% high and 3% (34 cases); dielectric constant κ 3% low and 37% (76 cases); Tauc gap 13% low and 23% (31 cases, and 1 with no value). Over amorphous materials of all sorts, they were 1% high and 2% for 50 bond lengths, and 1% high and 13% for 53 coordination numbers. No formation energy or thermal conductivity was compared.", "properties": {"density": {"bar": "met", "least_change_taken_as_resolved": "12%"}, "Young's modulus": {"bar": "missed, with an error in a change of 21% (23% among films), against a bar of 11% and 64% for predicting no change", "least_change_taken_as_resolved": "26%"}, "refractive index": {"bar": "missed, with an error in a change of 4.1% among films, against a bar of 3.5% and 19% for predicting no change", "least_change_taken_as_resolved": "7%"}, "dielectric constant κ": {"bar": "missed, with an error in a change of 37% (45% among films), against a bar of 15% and 90% for predicting no change", "least_change_taken_as_resolved": "57%"}, "Tauc gap": {"bar": "missed, with an error in a change of 23%, against a bar of 9% and 39% for predicting no change", "least_change_taken_as_resolved": "26%"}, "mean bond length": {"bar": "missed, with an error in a change of 2.7% among films, against a bar of 2% and 22% for predicting no change", "least_change_taken_as_resolved": "4%"}, "mean coordination number": {"bar": "missed, with an error in a change of 13% (15% among films), against a bar of 10% and 69% for predicting no change", "least_change_taken_as_resolved": "17%"}}}, "atoms_in_the_cell": {"Hf": 3, "O": 69, "Ta": 22, "Zr": 4}, "density_g_per_cm3": 7.877, "youngs_modulus_gpa": 130.863, "mean_coordination": 6.172, "mean_bond_length_angstrom": 2.023, "formation_energy_ev_per_atom": -3.178, "bulk_modulus_gpa": 98.661, "shear_modulus_gpa": 51.161, "failures": [], "structure_from_the_learned_potential": {"cubic_cell_side_angstrom": 10.824, "positions_angstrom": {"Hf": [[8.942, 7.944, 0.34], [6.714, 5.719, 5.752], [0.022, 9.166, 8.222]], "O": [[2.946, 5.294, 8.334], [2.13, 7.268, 5.793], [8.776, 9.628, 7.658], [0.939, 9.806, 6.395], [9.945, 9.564, 1.689], [3.181, 0.457, 7.194], [2.179, 4.436, 5.643], [9.085, 4.262, 3.559], [9.75, 2.891, 6.067], [5.262, 2.682, 2.519], [10.121, 7.93, 6.492], [4.783, 2.958, 10.641], [6.216, 10.6, 8.543], [8.157, 4.95, 7.19], [5.023, 7.242, 4.773], [5.64, 1.2, 6.561], [3.404, 4.911, 3.468], [1.194, 2.23, 7.502], [2.122, 3.222, 9.594], [8.114, 4.077, 9.508], [8.318, 1.777, 7.804], [4.104, 2.746, 4.981], [7.709, 7.413, 4.868], [3.565, 0.863, 10.185], [10.513, 0.853, 3.898], [7.114, 7.712, 1.251], [8.296, 10.66, 5.009], [4.717, 5.109, 5.977], [1.038, 1.561, 0.333], [8.331, 6.833, 9.652], [3.701, 2.871, 7.856], [4.987, 8.871, 2.383], [4.067, 10.004, 5.241], [8.21, 1.843, 3.456], [1.727, 9.823, 0.724], [1.353, 5.211, 1.785], [7.692, 3.74, 1.302], [7.665, 1.519, 10.292], [10.432, 3.718, 1.151], [0.627, 3.546, 3.742], [5.474, 5.676, 9.898], [3.088, 4.82, 0.221], [6.753, 3.582, 5.39], [9.577, 6.486, 1.614], [7.787, 9.62, 10.509], [7.403, 9.751, 2.678], [1.505, 7.926, 8.653], [9.933, 0.153, 9.448], [10.486, 8.766, 10.216], [5.827, 4.017, 8.098], [2.634, 2.81, 2.019], [1.683, 9.47, 4.0], [6.497, 9.194, 6.268], [0.161, 6.492, 4.05], [5.948, 0.512, 1.027], [10.148, 2.871, 9.545], [5.082, 6.233, 1.898], [6.465, 6.768, 7.465], [0.05, 4.691, 7.762], [1.48, 10.483, 9.051], [6.691, 5.464, 3.666], [4.031, 8.999, 8.049], [3.493, 0.327, 2.244], [4.81, 9.074, 10.541], [9.804, 9.019, 4.197], [2.011, 1.471, 4.655], [9.484, 1.079, 1.274], [2.896, 7.656, 0.685], [2.821, 7.26, 3.239]], "Ta": [[0.011, 10.672, 0.307], [5.27, 2.977, 6.462], [3.464, 6.231, 4.951], [9.28, 3.483, 7.935], [0.504, 8.11, 5.014], [7.079, 5.692, 8.852], [7.979, 0.268, 8.902], [2.367, 10.682, 5.467], [6.182, 9.454, 0.823], [9.859, 2.545, 4.297], [4.46, 1.581, 1.193], [2.577, 3.203, 3.986], [5.092, 10.131, 7.026], [8.832, 2.789, 0.191], [2.442, 1.328, 8.763], [3.304, 6.093, 1.661], [4.267, 4.261, 9.397], [10.46, 5.294, 2.67], [1.47, 3.418, 0.604], [1.77, 4.074, 7.482], [8.972, 10.678, 3.067], [8.366, 9.014, 5.819]], "Zr": [[6.335, 7.435, 3.126], [6.936, 3.528, 3.152], [2.829, 8.884, 9.717], [2.939, 9.218, 2.285]]}}, "structure_relaxed_by_dft": {"cubic_cell_side_angstrom": 10.806, "positions_angstrom": {"Hf": [[8.922, 7.943, 0.364], [6.689, 5.704, 5.724], [10.788, 9.119, 8.215]], "O": [[2.965, 5.308, 8.293], [2.114, 7.24, 5.804], [8.705, 9.576, 7.667], [0.88, 9.793, 6.422], [9.878, 9.556, 1.664], [3.119, 0.421, 7.303], [2.192, 4.4, 5.596], [9.086, 4.213, 3.564], [9.8, 2.805, 6.038], [5.23, 2.737, 2.513], [10.086, 7.901, 6.492], [4.77, 2.986, 10.635], [6.165, 10.573, 8.55], [8.147, 4.932, 7.144], [5.037, 7.196, 4.773], [5.592, 1.167, 6.565], [3.385, 4.894, 3.444], [1.218, 2.22, 7.517], [2.136, 3.31, 9.544], [8.116, 4.082, 9.472], [8.245, 1.785, 7.767], [4.116, 2.686, 4.953], [7.71, 7.394, 4.865], [3.614, 0.871, 10.206], [10.531, 0.799, 3.783], [7.076, 7.694, 1.219], [8.334, 10.659, 5.028], [4.708, 5.058, 5.947], [1.111, 1.574, 0.052], [8.36, 6.844, 9.618], [3.703, 2.87, 7.848], [4.962, 8.873, 2.377], [4.014, 10.026, 5.271], [8.226, 1.807, 3.403], [1.706, 9.845, 0.807], [1.352, 5.23, 1.756], [7.696, 3.734, 1.293], [7.628, 1.524, 10.275], [10.443, 3.705, 1.125], [0.646, 3.541, 3.671], [5.486, 5.699, 9.868], [3.086, 4.841, 0.218], [6.742, 3.551, 5.358], [9.553, 6.467, 1.613], [7.767, 9.621, 10.493], [7.381, 9.624, 2.755], [1.455, 7.866, 8.644], [9.902, 0.15, 9.372], [10.471, 8.764, 10.223], [5.843, 4.025, 8.073], [2.598, 2.771, 1.971], [1.689, 9.473, 4.069], [6.471, 9.202, 6.225], [0.152, 6.479, 4.043], [5.965, 0.507, 1.096], [10.127, 2.88, 9.475], [5.089, 6.248, 1.907], [6.493, 6.779, 7.423], [0.053, 4.69, 7.693], [1.456, 10.406, 9.112], [6.731, 5.467, 3.64], [4.006, 8.9, 8.039], [3.507, 0.367, 2.308], [4.778, 9.084, 10.513], [9.79, 8.991, 4.182], [1.904, 1.543, 4.771], [9.544, 1.113, 1.186], [2.868, 7.667, 0.713], [2.82, 7.256, 3.265]], "Ta": [[0.019, 10.652, 0.261], [5.271, 2.954, 6.464], [3.45, 6.207, 4.952], [9.262, 3.466, 7.859], [0.508, 8.106, 5.018], [7.094, 5.702, 8.828], [7.944, 0.262, 8.881], [2.323, 10.727, 5.578], [6.156, 9.431, 0.811], [9.901, 2.499, 4.252], [4.469, 1.585, 1.203], [2.605, 3.166, 3.973], [5.049, 10.082, 7.034], [8.823, 2.795, 0.149], [2.347, 1.345, 8.911], [3.312, 6.104, 1.676], [4.283, 4.267, 9.356], [10.447, 5.276, 2.674], [1.497, 3.485, 0.583], [1.781, 4.069, 7.459], [8.937, 10.638, 3.074], [8.344, 8.987, 5.818]], "Zr": [[6.353, 7.467, 3.138], [6.944, 3.532, 3.14], [2.804, 8.812, 9.697], [2.924, 9.243, 2.346]]}}, "run_times": ["melt and quench on the learned potential PET-MAD-S 1.6 (with VASP's single points, to correct its pressure), 6 runs (98 atoms): 4,990 to 9,103 s each on 4 vCPUs (AMD EPYC, Intel Xeon).", "r²SCAN+rVV10 relaxation in VASP, 6 runs (98 atoms): 226 to 2,186 s each on 16 vCPUs (AMD EPYC).", "r²SCAN response to a field in VASP, 4 runs (98 atoms): 1,248 to 2,704 s each on 16 vCPUs (AMD EPYC, Intel Xeon).", "r²SCAN+rVV10 force constants in VASP, 4 runs (98 atoms): 783 to 873 s each on 16 vCPUs (AMD EPYC).", "r²SCAN+rVV10 elastic constants in VASP, 6 runs (98 atoms): 539 to 1,638 s each on 16 vCPUs (AMD EPYC, Intel Xeon).", "HSE06 levels in VASP, 4 runs (98 atoms): 313 to 494 s each on 16 vCPUs (AMD EPYC, Intel Xeon).", "r²SCAN optical spectrum in VASP, 4 runs (98 atoms): 645 to 901 s each on 16 vCPUs (AMD EPYC, Intel Xeon)."]}